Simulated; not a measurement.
{"subject": "Diffusion of Ar along the coincidence interface of Mo(110) with β-Si3N4(0001)", "series": ["Solutes and the host's own atoms diffusing along the coincidence interface of Mo(110) with β-Si3N4(0001), in which the moving element changes", "Diffusion of Ar along interfaces of Mo (bcc), in which the liner or cap changes"], "method": "Plane-wave PAW r²SCAN, at a cutoff of 510 eV, with no spin–orbit coupling, zero-point energy, tunnelling or entropy. The periodic cell has 202 sites and one defect, 7.7 Å from its images. Its size is fixed, as are the atoms at its second interface, 13.0 Å away through the Mo and 12.1 Å on the other side. The perfect crystal's cell has 128 sites, and meshes that are about as dense. A learned potential proposed the defect's forms and the hops between them, some of several atoms at once, from 4.5 Å into the Mo, where heights are negative, to 1.0 Å beyond the interface. The guest wasn't tried on the sites of the Si3N4 or inside that, where it may lie lower. An optimiser of ours then relaxed on r²SCAN's forces the forms that might be lowest, and the forms and saddles of the lowest routes, aiming at 0.03 eV/Å, on 3 k-points and with a Gaussian smearing of 0.25 eV. Those runs had no spin. It passed by those of the host's hops that the potential, corrected by the case's DFT results, put about 0.3 eV or more under their route's top. For some lesser hop it found only a path that stays under the route's top, and no saddle. Hops in which atoms pass from site to site in a ring round the cell were left out. Each relaxed hop was traced from end to end, in steps that move no atom by more than about 1 Å, so a short one may have no points but its ends and its top. No frequencies were calculated. Each energy is a single point on 24 k-points, with a search for lower electronic states, extrapolated from a smearing of 0.15 eV. There the program solves a few k-points and interpolates to the rest, and the search's trials take a coarser mesh. The other methods are such single points on r²SCAN's deciding structures, on 24 k-points, scaled to their own volume of Mo: PBEsol (480 eV, lengths × 0.9932) and RPBE (480 eV, lengths × 1.008). Lengths, charges and moments are r²SCAN's. A route is a chain of hops that carries Ar on without end, at least partly along the named direction, and its migration barrier is its highest point over that defect's lowest form. A guest and its vacancy or extra atom travel together, within about half the cell's width, so routes on which they part are left out. Each activation energy counts from the lowest state in its own cell, so where the interface binds the mover it can have a higher one than the crystal and still carry more. An activation energy adds the cost of forming that defect from the lowest state of Ar in the same cell, with the host's atoms taken from or given to the perfect crystal.", "known_errors": "In random cases without a gap, a second search, twice as hard and on another potential, changed the easiest direction's value by 0.03 eV on average (2% of the mean value), and by over 0.1 eV in 4 of 32, and the other direction's by 0.02 eV on average (1% of the mean value), and by over 0.1 eV in 3 of 32. In tests, mostly of metals' grain boundaries, a new search in a cell of about twice the area changed the easiest direction's value by 0.15 eV on average (8% of the mean value), and by over 0.1 eV in 7 of 12, and the other direction's by 0.13 eV on average (6% of the mean value), and by over 0.1 eV in 3 of 11. One ordered boundary or interface at 0 K isn't a real one, which is more disordered and has many routes.", "lab_check": "This sort missed its lab check, of activation energies along wires' interfaces. Differences between liners or caps were off by 0.39 eV, or 128% of their measured size. Real liners and caps are often amorphous, and ours are crystals.", "clean_interface": {"method": "r²SCAN", "surface_cells_of_wire_and_partner": [15, 2], "angle_between_their_shortest_lattice_vectors_deg": 19.5, "wire_strain_percent": 0, "partner_principal_strains_percent": [3.6, 1.5], "wire_thickness_A": 13.0, "partner_thickness_A": 12.1, "wire_atoms_in_a_full_layer": 15, "wire_atoms_added_at_the_interface": 0, "wires_outer_layers": [{"atoms": 15, "spacing_from_the_partners_first_layer_A": 1.93}], "pairs_across_the_interface": {"Mo-N": {"shortest_A": 2.11, "within_2.7_A": {"pairs_per_nm2": 15.2, "mean_A": 2.3}}, "Mo-Si": {"shortest_A": 2.39, "within_3.18_A": {"pairs_per_nm2": 18.0, "mean_A": 2.68}}}, "work_of_parting_one_layer_within_the_wire_J_m2": 5.85, "found_by": "learned potentials' searches over translations and the number of the wire's atoms, with the lowest forms relaxed in r²SCAN. The orientation and termination were chosen, and the interface was kept sharp."}, "doubts": ["Some of these results are doubtful; see the notes after them."], "in_the_perfect_crystal": [{"defect": "Ar on a site", "searched": {"PET-MAD": {"starts": 5, "forms": 1}, "r²SCAN": {"forms": 1}}, "forms": [{"form": "A", "Ar": {"neighbours_A": {"Mo": [2.77, 2.77, 2.77, 2.78, 2.78, 2.78, 2.78, 2.78, 3.2, 3.2, 3.2, 3.2, 3.2, 3.2]}, "next_atom_beyond_those_A": 4.46, "Voronoi_volume_A3": 16.5, "from_the_nearest_Mo_site_A": 0.0, "Bader_charge_e": -0.3}, "over_the_lowest_form_eV": {"r²SCAN": 0.0}}], "lowest_form_over_the_lowest_state_of_Ar_here_eV": {"r²SCAN": 0.0, "PBEsol": 0.0, "RPBE": 0.0}}, {"defect": "Ar in place of Mo, with one Mo vacancy", "searched": {"PET-MAD": {"starts": 25, "forms": 6, "paths": 12}, "r²SCAN": {"forms": 2, "paths": 1}}, "forms": [{"form": "A", "Ar": {"neighbours_A": {"Mo": [2.7, 2.7, 2.7, 2.7, 2.71, 2.71]}, "next_atom_beyond_those_A": 3.45, "Voronoi_volume_A3": 20.2, "from_the_nearest_Mo_site_A": 1.36, "Bader_charge_e": -0.22}, "emptiest_Mo_site_before_it_was_emptied": {"neighbours_A": {"Mo": [2.73, 2.73, 2.73, 2.73, 2.73, 2.73, 2.73, 2.73, 3.15, 3.15, 3.15, 3.15, 3.15, 3.15]}, "next_atom_beyond_those_A": 4.46, "Voronoi_volume_A3": 15.6}, "nearest_atom_to_that_site_now_A": 1.37, "Ar_to_that_A": 1.37, "over_the_lowest_form_eV": {"r²SCAN": 0.0}}, {"form": "B", "Ar": {"neighbours_A": {"Mo": [2.71, 2.72, 2.77, 2.78, 2.79, 2.79, 2.85, 2.85, 3.14, 3.15, 3.2, 3.2, 3.25, 3.26]}, "next_atom_beyond_those_A": 4.4, "Voronoi_volume_A3": 16.5, "from_the_nearest_Mo_site_A": 0.1, "Bader_charge_e": -0.29}, "emptiest_Mo_site_before_it_was_emptied": {"neighbours_A": {"Mo": [2.73, 2.73, 2.73, 2.73, 2.73, 2.73, 2.73, 2.73, 3.15, 3.15, 3.15, 3.15, 3.15, 3.15]}, "next_atom_beyond_those_A": 4.46, "Voronoi_volume_A3": 15.6}, "nearest_atom_to_that_site_now_A": 2.68, "Ar_to_that_A": 4.36, "over_the_lowest_form_eV": {"r²SCAN": 1.9}}], "lowest_form_over_the_lowest_state_of_Ar_here_eV": {"r²SCAN": 1.16, "PBEsol": 1.44, "RPBE": 1.12}, "main_hops": [{"hop": 1, "between_forms": ["A", "B"], "atoms_that_move_A": [["Mo", 2.7], ["Ar", 1.29]], "Ar_at_the_top": {"neighbours_A": {"Mo": [2.61, 2.62, 2.71, 2.75, 2.88, 2.93, 3.03, 3.04, 3.05, 3.05, 3.27]}, "next_atom_beyond_those_A": 3.46, "Voronoi_volume_A3": 17.3, "Bader_charge_e": -0.27}, "top_over_its_two_ends_eV": {"r²SCAN": [2.59, 0.7]}, "top_over_the_lowest_form_eV": {"r²SCAN": 2.59}}], "lowest_route_in_any_direction": {"hops_in_a_repeat": 4, "repeat_A": 3.15, "highest_hop": 1, "migration_barrier_eV": {"r²SCAN": 2.59, "PBEsol": 2.35, "RPBE": 2.33}}}, {"defect": "Ar as an interstitial, or on a site beside an interstitial Mo atom", "searched": {"PET-MAD": {"starts": 46, "forms": 4, "paths": 310}, "r²SCAN": {"forms": 1, "paths": 4, "further_tops_looked_at": 11}}, "forms": [{"form": "A", "Ar": {"neighbours_A": {"Mo": [2.21, 2.21, 2.21, 2.21]}, "next_atom_beyond_those_A": 2.91, "Voronoi_volume_A3": 13.0, "from_the_nearest_Mo_site_A": 1.76, "Bader_charge_e": -0.53}, "over_the_lowest_form_eV": {"r²SCAN": 0.0}}], "lowest_form_over_the_lowest_state_of_Ar_here_eV": {"r²SCAN": 4.27, "PBEsol": 4.33, "RPBE": 4.32}, "main_hops": [{"hop": 1, "between_forms": ["A", "A"], "atoms_that_move_A": [["Ar", 1.11]], "Ar_at_the_top": {"neighbours_A": {"Mo": [2.19, 2.19, 2.19, 2.46, 2.46]}, "next_atom_beyond_those_A": 2.98, "Voronoi_volume_A3": 13.1, "Bader_charge_e": -0.53}, "top_over_its_two_ends_eV": {"r²SCAN": [0.21, 0.21]}, "top_over_the_lowest_form_eV": {"r²SCAN": 0.21}}], "lowest_route_in_any_direction": {"hops_in_a_repeat": 4, "repeat_A": 3.15, "highest_hop": 1, "migration_barrier_eV": {"r²SCAN": 0.21, "PBEsol": 0.18, "RPBE": 0.2}}}], "at_the_interface": [{"defect": "Ar on a site", "searched": {"PET-MAD": {"starts": 46, "forms": 30}, "r²SCAN": {"forms": 3}}, "forms": [{"form": "A", "Ar": {"height_A": -0.29, "neighbours_A": {"Mo": [2.61, 2.76, 3.02, 3.08, 3.1, 3.23], "N": [2.73, 2.78, 2.85, 3.33], "Si": [3.06, 3.19, 3.24]}, "next_atom_beyond_those_A": 3.41, "Voronoi_volume_A3": 18.8, "from_the_nearest_Mo_site_A": 0.78, "Bader_charge_e": -0.13}, "over_the_lowest_form_eV": {"r²SCAN": 0.0}}], "lowest_form_over_the_lowest_state_of_Ar_here_eV": {"r²SCAN": 0.0, "PBEsol": 0.0, "RPBE": 0.0}}, {"defect": "Ar in place of Mo, with one Mo vacancy", "searched": {"PET-MAD": {"starts": 330, "forms": 222, "paths": 250}, "r²SCAN": {"forms": 23, "paths": 10, "further_tops_looked_at": 8}}, "forms": [{"form": "A", "Ar": {"height_A": -0.44, "neighbours_A": {"N": [2.7, 2.91, 3.04, 3.33], "Mo": [2.81, 2.81, 2.96, 3.12, 3.25], "Si": [3.12, 3.28, 3.37]}, "next_atom_beyond_those_A": 3.52, "Voronoi_volume_A3": 21.1, "from_the_nearest_Mo_site_A": 0.91, "Bader_charge_e": -0.1}, "emptiest_Mo_site_before_it_was_emptied": {"height_A": -1.04, "neighbours_A": {"N": [2.29], "Mo": [2.62, 2.62, 2.7, 2.71, 2.8, 2.94, 2.98, 3.04], "Si": [2.67, 2.74]}, "next_atom_beyond_those_A": 3.2, "Voronoi_volume_A3": 15.0}, "nearest_atom_to_that_site_now_A": 2.13, "Ar_to_that_A": 2.13, "over_the_lowest_form_eV": {"r²SCAN": 0.0}}, {"form": "B", "Ar": {"height_A": -0.31, "neighbours_A": {"N": [2.59, 2.84, 2.85, 3.19], "Mo": [2.63, 2.64, 3.18], "Si": [2.81, 3.03, 3.15]}, "next_atom_beyond_those_A": 3.27, "Voronoi_volume_A3": 19.0, "from_the_nearest_Mo_site_A": 0.88, "Bader_charge_e": -0.13}, "emptiest_Mo_site_before_it_was_emptied": {"height_A": -1.13, "neighbours_A": {"N": [2.26], "Mo": [2.58, 2.64, 2.7, 2.71, 2.83, 2.86, 3.01], "Si": [2.76, 2.77, 2.87]}, "next_atom_beyond_those_A": 3.08, "Voronoi_volume_A3": 14.6}, "nearest_atom_to_that_site_now_A": 2.19, "Ar_to_that_A": 3.39, "over_the_lowest_form_eV": {"r²SCAN": 1.78}}, {"form": "C", "Ar": {"height_A": -1.34, "neighbours_A": {"Mo": [2.4, 2.48, 2.68, 2.9, 3.08], "Si": [2.6, 3.04], "N": [2.62, 2.83]}, "next_atom_beyond_those_A": 3.39, "Voronoi_volume_A3": 17.5, "from_the_nearest_Mo_site_A": 1.06, "Bader_charge_e": -0.2}, "emptiest_Mo_site_before_it_was_emptied": {"height_A": -0.98, "neighbours_A": {"N": [2.14], "Si": [2.52], "Mo": [2.59, 2.65, 2.67, 2.68, 2.75, 2.86]}, "next_atom_beyond_those_A": 3.09, "Voronoi_volume_A3": 14.7}, "nearest_atom_to_that_site_now_A": 1.86, "Ar_to_that_A": 1.86, "over_the_lowest_form_eV": {"r²SCAN": 2.99}}], "lowest_form_over_the_lowest_state_of_Ar_here_eV": {"r²SCAN": 0.48, "PBEsol": 0.7, "RPBE": 0.35}, "main_hops": [{"hop": 1, "between_forms": ["B", "C"], "atoms_that_move_A": [["Ar", 4.43], ["Mo", 3.22]], "Ar_at_the_top": {"height_A": -1.25, "neighbours_A": {"Mo": [2.44, 2.46, 2.51, 2.72], "N": [2.71, 2.82], "Si": [2.76, 2.96]}, "next_atom_beyond_those_A": 3.25, "Voronoi_volume_A3": 17.2, "Bader_charge_e": -0.22}, "top_over_its_two_ends_eV": {"r²SCAN": [3.08, 1.87]}, "top_over_the_lowest_form_eV": {"r²SCAN": 4.86}}], "lowest_route_along_[-111]": {"hops_in_a_repeat": 24, "repeat_A": {"[-111]": 13.64, "[1-12]": 7.72}, "highest_hop": 1}, "lowest_route_along_[1-12]": {"hops_in_a_repeat": 24, "repeat_A": {"[-111]": 13.64, "[1-12]": 7.72}, "highest_hop": 1}}, {"defect": "Ar as an interstitial, or on a site beside an interstitial Mo atom", "searched": {"PET-MAD": {"starts": 316, "paths": 436}, "r²SCAN": {"paths": 5, "further_tops_looked_at": 40}}, "lowest_form_over_the_lowest_state_of_Ar_here_eV": {"r²SCAN": 0.97, "PBEsol": 0.99, "RPBE": 1.09}, "main_hops": [{"hop": 1, "between_forms": ["D", "C"], "atoms_that_move_A": [["Ar", 4.78], ["Mo", 2.27], ["Si", 0.9]], "Ar_at_the_top": {"height_A": 0.09, "neighbours_A": {"Mo": [2.25, 2.37, 2.39], "N": [2.36]}, "next_atom_beyond_those_A": 2.65, "Voronoi_volume_A3": 16.7, "Bader_charge_e": -0.19}}], "lowest_route_along_[-111]": {"hops_in_a_repeat": 8, "repeat_A": {"[-111]": 13.64, "[1-12]": 7.72}, "highest_hop": 1}, "lowest_route_along_[1-12]": {"hops_in_a_repeat": 8, "repeat_A": {"[-111]": 13.64, "[1-12]": 7.72}, "highest_hop": 1}}], "result": {"in the perfect crystal": {"carried_in_r²SCAN_by": "Ar in place of Mo, with one Mo vacancy", "activation_energy_eV": {"r²SCAN": 3.76, "PBEsol": 3.79, "RPBE": 3.45}}, "along [-111]": {"carried_in_r²SCAN_by": "Ar in place of Mo, with one Mo vacancy"}, "along [1-12]": {"carried_in_r²SCAN_by": "Ar in place of Mo, with one Mo vacancy"}, "segregation_energy_eV_negative_if_bound": {"r²SCAN": -4.77, "PBEsol": -4.07, "RPBE": -4.35}, "with_the_segregation_energy_counted": {"about": "That difference plus the segregation energy is the change in the activation energy of the flux of Ar, while it's dilute and in equilibrium with the perfect crystal. A strongly bound one soon fills its sites, and then gains less."}, "log10_rates": {"about": "The common logarithm of (kT/h) exp(−E/kT), per second, with that activation energy as E. The prefactor is assumed, and entropies and correlation are left out, so it may be off by a few powers of ten.", "at_100_C": {"perfect crystal": {"r²SCAN": -37.9, "PBEsol": -38.3, "RPBE": -33.7, "spread": 4.6}}, "at_400_C": {"perfect crystal": {"r²SCAN": -15.0, "PBEsol": -15.2, "RPBE": -12.7, "spread": 2.5}}}}, "structures": {"of": "Ar in place of Mo, with one Mo vacancy, at the interface, relaxed in r²SCAN", "cell_A": [[0.0, 7.7175, 0.0], [-13.6428, 0.0, 0.0], [-1.589, -1.1952, 25.0863]], "interface_at_z_A": 12.54, "symbols": "Si Si Si N N N N Si Si Si N N N N Si Si Si N N N N Si Si Si N N N N Mo Mo Mo Mo Mo Mo Mo Mo Mo Mo Mo Mo Mo Mo Mo Si Si Si N N N N Si Si Si N N N N Si Si Si N N N N Si Si Si N N N N Si Si Si N N N N Si Si Si N N N N Si Si Si N N N N Si Si Si N N N N Si Si Si N N N N Si Si Si N N N N Si Si Si N N N N Si Si Si N N N N Mo Mo Mo Mo Mo Mo Mo Mo Mo Mo Mo Mo Mo Mo Mo Mo Mo Mo Mo Mo Mo Mo Mo Mo Mo Mo Mo Mo Mo Mo Mo Mo Mo Mo Mo Mo Mo Mo Mo Mo Mo Mo Mo Mo Mo Mo Mo Mo Mo Mo Mo Mo Mo Mo Mo Mo Mo Mo Mo Mo Mo Mo Mo Mo Mo Mo Mo Mo Mo Mo Mo Mo Mo Ar", "lowest_form_A": [[9.63, -4.1, 22.18], [-1.19, -5.26, 22.12], [12.06, -2.25, 22.22], [11.38, -3.87, 22.22], [2.11, -6.22, 22.03], [4.59, -2.75, 22.1], [0.18, -2.31, 22.12], [2.8, -7.81, 22.19], [5.65, -1.38, 22.23], [5.24, -6.07, 22.21], [4.56, -7.69, 22.33], [8.88, -2.52, 22.06], [11.42, -6.69, 22.07], [7.01, -6.26, 22.09], [4.11, -3.5, 23.59], [1.15, -2.23, 23.54], [1.59, -5.35, 23.43], [2.31, -3.69, 23.6], [11.53, -1.48, 23.74], [9.19, -5.05, 23.57], [-0.11, -5.2, 23.43], [10.86, -7.47, 23.51], [8.02, -6.38, 23.5], [8.47, -1.66, 23.51], [9.13, -7.75, 23.43], [4.64, -5.18, 23.58], [2.15, -8.51, 23.64], [6.74, -1.38, 23.62], [0.75, -1.39, 0.42], [13.55, -6.65, 0.54], [12.49, -4.07, 0.39], [3.42, -1.67, 0.67], [2.6, -6.6, 0.42], [1.51, -4.14, 0.4], [6.21, -1.46, 0.73], [5.22, -6.84, 0.3], [4.5, -4.03, 0.4], [8.9, -1.39, 0.49], [7.96, -6.63, 0.38], [7.21, -4.07, 0.36], [11.67, -1.36, 0.4], [10.69, -6.55, 0.6], [9.84, -3.82, 0.47], [9.58, -4.16, 13.49], [-0.62, -4.35, 13.56], [12.49, -1.62, 13.42], [11.33, -4.01, 13.29], [2.16, -6.21, 13.41], [4.7, -2.78, 13.56], [0.04, -2.76, 13.84], [2.74, -7.9, 13.56], [5.7, -1.37, 13.59], [5.16, -6.12, 13.59], [4.51, -7.76, 13.66], [8.99, -2.51, 13.49], [11.28, -7.03, 13.1], [6.9, -6.37, 13.42], [4.1, -3.63, 14.93], [1.24, -2.5, 15.04], [1.65, -5.44, 14.9], [2.35, -3.84, 14.92], [11.7, -1.28, 14.94], [9.08, -4.93, 14.96], [-0.1, -5.25, 14.97], [10.86, -7.48, 14.78], [7.99, -6.31, 14.82], [8.43, -1.6, 14.86], [9.1, -7.69, 14.69], [4.77, -5.24, 15.02], [2.22, -1.03, 15.0], [6.69, -1.4, 15.01], [9.64, -4.04, 16.35], [12.45, -5.26, 16.32], [12.14, -2.22, 16.34], [11.41, -3.83, 16.26], [2.09, -6.31, 16.36], [4.58, -2.81, 16.4], [0.25, -2.4, 16.47], [2.82, -7.91, 16.42], [5.64, -1.41, 16.42], [5.3, -6.11, 16.42], [4.58, -7.72, 16.4], [8.91, -2.43, 16.34], [11.35, -6.63, 16.26], [7.06, -6.28, 16.33], [4.05, -3.65, 17.83], [1.24, -2.41, 17.88], [1.56, -5.44, 17.78], [2.28, -3.83, 17.83], [11.62, -1.38, 17.8], [9.12, -4.87, 17.8], [-0.22, -5.3, 17.78], [10.87, -7.5, 17.73], [8.06, -6.28, 17.77], [8.39, -1.59, 17.78], [9.11, -7.7, 17.73], [4.81, -5.24, 17.85], [2.31, -1.01, 17.87], [6.63, -1.42, 17.86], [9.63, -4.04, 19.25], [12.43, -5.27, 19.21], [12.1, -2.23, 19.26], [11.39, -3.84, 19.23], [2.06, -6.28, 19.22], [4.56, -2.8, 19.26], [0.23, -2.36, 19.29], [2.82, -7.86, 19.3], [5.63, -1.4, 19.3], [5.3, -6.08, 19.29], [4.58, -7.69, 19.33], [8.87, -2.45, 19.23], [11.37, -6.68, 19.19], [7.07, -6.25, 19.22], [4.04, -3.63, 20.7], [1.22, -2.36, 20.71], [1.55, -5.39, 20.63], [2.27, -3.78, 20.72], [11.58, -1.41, 20.72], [9.13, -4.9, 20.69], [-0.22, -5.27, 20.64], [10.85, -7.52, 20.64], [8.05, -6.29, 20.66], [8.37, -1.61, 20.67], [9.09, -7.71, 20.68], [4.79, -5.23, 20.73], [2.3, -8.68, 20.75], [6.62, -1.4, 20.74], [13.46, -2.75, 2.6], [12.56, -0.19, 2.67], [11.66, -5.28, 2.66], [2.55, -2.81, 2.68], [1.65, -0.21, 2.64], [0.72, -5.33, 2.7], [5.32, -2.8, 2.74], [4.38, -0.18, 2.68], [3.47, -5.37, 2.58], [8.04, -2.76, 2.73], [7.13, -7.83, 2.72], [6.22, -5.32, 2.6], [10.75, -2.71, 2.68], [9.82, -0.16, 2.68], [8.93, -5.28, 2.67], [12.55, -4.03, 4.91], [11.64, -1.46, 4.9], [10.73, -6.61, 4.9], [1.63, -4.07, 4.89], [0.72, -1.48, 4.89], [-0.19, -6.62, 4.89], [4.37, -4.07, 4.89], [3.44, -1.48, 4.9], [2.55, -6.63, 4.9], [7.1, -4.06, 4.91], [6.18, -1.47, 4.92], [5.26, -6.62, 4.88], [9.84, -4.04, 4.91], [8.91, -1.48, 4.92], [8.01, -6.61, 4.89], [11.62, -5.31, 7.14], [10.72, -2.74, 7.16], [9.83, -7.9, 7.14], [0.71, -5.32, 7.14], [-0.21, -2.76, 7.13], [12.53, -7.89, 7.12], [3.45, -5.36, 7.1], [2.53, -2.78, 7.11], [1.6, -7.92, 7.12], [6.18, -5.34, 7.12], [5.26, -2.78, 7.1], [4.35, -7.93, 7.12], [8.91, -5.33, 7.12], [8.01, -2.76, 7.14], [7.09, -7.91, 7.14], [10.68, -6.64, 9.36], [9.81, -4.04, 9.41], [8.84, -1.48, 9.42], [-0.27, -6.59, 9.33], [12.53, -4.04, 9.41], [11.59, -1.49, 9.44], [2.52, -6.64, 9.31], [1.6, -4.1, 9.33], [0.69, -1.5, 9.3], [5.28, -6.64, 9.32], [4.34, -4.07, 9.33], [3.44, -1.52, 9.3], [7.98, -6.68, 9.31], [7.07, -4.04, 9.3], [6.15, -1.51, 9.35], [9.8, -7.81, 11.79], [8.83, -5.32, 11.41], [7.92, -2.66, 11.64], [12.53, -7.88, 11.51], [11.5, -5.44, 11.7], [10.7, -2.71, 11.59], [1.52, -7.87, 11.4], [0.67, -5.52, 11.54], [4.37, -7.88, 11.43], [3.44, -5.54, 11.56], [7.11, -7.83, 11.62], [6.19, -5.29, 11.48], [5.26, -2.93, 11.59], [2.06, -3.15, 12.1]], "top_of_the_easiest_route_A": [[9.63, -4.1, 22.18], [-1.19, -5.26, 22.12], [12.06, -2.25, 22.22], [11.38, -3.87, 22.22], [2.11, -6.22, 22.03], [4.59, -2.75, 22.1], [0.18, -2.31, 22.12], [2.8, -7.81, 22.19], [5.65, -1.38, 22.23], [5.24, -6.07, 22.21], [4.56, -7.69, 22.33], [8.88, -2.52, 22.06], [11.42, -6.69, 22.07], [7.01, -6.26, 22.09], [4.11, -3.5, 23.59], [1.15, -2.23, 23.54], [1.59, -5.35, 23.43], [2.31, -3.69, 23.6], [11.53, -1.48, 23.74], [9.19, -5.05, 23.57], [-0.11, -5.2, 23.43], [10.86, -7.47, 23.51], [8.02, -6.38, 23.5], [8.47, -1.66, 23.51], [9.13, -7.75, 23.43], [4.64, -5.18, 23.58], [2.15, -8.51, 23.64], [6.74, -1.38, 23.62], [0.75, -1.39, 0.42], [13.55, -6.65, 0.54], [12.49, -4.07, 0.39], [3.42, -1.67, 0.67], [2.6, -6.6, 0.42], [1.51, -4.14, 0.4], [6.21, -1.46, 0.73], [5.22, -6.84, 0.3], [4.5, -4.03, 0.4], [8.9, -1.39, 0.49], [7.96, -6.63, 0.38], [7.21, -4.07, 0.36], [11.67, -1.36, 0.4], [10.69, -6.55, 0.6], [9.84, -3.82, 0.47], [9.54, -4.23, 13.5], [-0.66, -4.38, 13.61], [12.29, -1.66, 13.47], [11.29, -4.06, 13.36], [1.91, -6.61, 13.39], [4.43, -2.82, 13.39], [0.0, -2.74, 13.78], [2.84, -8.17, 13.58], [5.68, -1.5, 13.4], [5.18, -6.18, 13.66], [4.56, -7.82, 13.57], [8.99, -2.57, 13.49], [11.28, -7.05, 13.13], [6.91, -6.43, 13.51], [4.0, -3.7, 14.88], [1.23, -2.59, 15.01], [1.56, -5.64, 14.82], [2.26, -3.99, 14.8], [11.63, -1.31, 15.0], [9.05, -4.99, 14.98], [-0.16, -5.29, 14.98], [10.81, -7.5, 14.8], [7.98, -6.37, 14.89], [8.38, -1.68, 14.85], [9.06, -7.76, 14.75], [4.74, -5.29, 15.06], [2.28, -1.2, 15.04], [6.61, -1.57, 14.92], [9.61, -4.08, 16.36], [12.41, -5.29, 16.33], [12.11, -2.26, 16.38], [11.37, -3.86, 16.29], [2.03, -6.4, 16.33], [4.52, -2.87, 16.34], [0.22, -2.46, 16.44], [2.8, -7.99, 16.43], [5.61, -1.48, 16.36], [5.27, -6.16, 16.45], [4.56, -7.78, 16.4], [8.87, -2.48, 16.34], [11.32, -6.66, 16.28], [7.03, -6.34, 16.37], [4.02, -3.69, 17.8], [1.22, -2.46, 17.86], [1.53, -5.5, 17.74], [2.26, -3.88, 17.78], [11.61, -1.4, 17.82], [9.1, -4.9, 17.81], [-0.24, -5.34, 17.78], [10.84, -7.53, 17.75], [8.04, -6.31, 17.8], [8.36, -1.63, 17.78], [9.08, -7.73, 17.75], [4.78, -5.28, 17.86], [2.29, -1.06, 17.89], [6.59, -1.48, 17.81], [9.62, -4.06, 19.26], [12.42, -5.29, 19.22], [12.08, -2.25, 19.28], [11.38, -3.87, 19.24], [2.04, -6.3, 19.21], [4.54, -2.83, 19.24], [0.21, -2.4, 19.29], [2.8, -7.89, 19.29], [5.61, -1.42, 19.27], [5.28, -6.1, 19.3], [4.57, -7.71, 19.32], [8.85, -2.47, 19.23], [11.36, -6.7, 19.2], [7.05, -6.28, 19.24], [4.04, -3.64, 20.7], [1.22, -2.38, 20.71], [1.54, -5.41, 20.62], [2.26, -3.8, 20.71], [11.57, -1.42, 20.73], [9.12, -4.91, 20.7], [-0.22, -5.28, 20.64], [10.84, -7.54, 20.65], [8.04, -6.3, 20.67], [8.36, -1.62, 20.66], [9.08, -7.72, 20.68], [4.78, -5.24, 20.73], [2.29, -8.69, 20.75], [6.6, -1.42, 20.72], [13.47, -2.73, 2.6], [12.57, -0.17, 2.67], [11.67, -5.26, 2.66], [2.57, -2.8, 2.69], [1.66, -0.19, 2.64], [0.74, -5.31, 2.7], [5.33, -2.78, 2.75], [4.4, -0.16, 2.68], [3.49, -5.35, 2.58], [8.04, -2.74, 2.73], [7.13, -7.81, 2.72], [6.23, -5.3, 2.61], [10.75, -2.7, 2.67], [9.83, -0.15, 2.68], [8.94, -5.27, 2.67], [12.57, -4.0, 4.89], [11.67, -1.43, 4.9], [10.76, -6.58, 4.9], [1.65, -4.03, 4.89], [0.76, -1.46, 4.88], [-0.16, -6.58, 4.88], [4.39, -4.03, 4.91], [3.47, -1.44, 4.9], [2.58, -6.59, 4.9], [7.12, -4.01, 4.91], [6.21, -1.43, 4.93], [5.29, -6.58, 4.91], [9.86, -4.0, 4.91], [8.93, -1.43, 4.91], [8.03, -6.56, 4.9], [11.67, -5.28, 7.11], [10.76, -2.69, 7.13], [9.85, -7.85, 7.13], [0.75, -5.27, 7.11], [-0.15, -2.71, 7.14], [12.58, -7.85, 7.11], [3.49, -5.28, 7.11], [2.57, -2.7, 7.12], [1.65, -7.85, 7.12], [6.21, -5.28, 7.15], [5.3, -2.69, 7.12], [4.4, -7.84, 7.13], [8.94, -5.28, 7.12], [8.03, -2.71, 7.16], [7.12, -7.86, 7.16], [10.78, -6.6, 9.33], [9.9, -3.95, 9.32], [8.93, -1.42, 9.41], [-0.2, -6.52, 9.35], [12.57, -3.97, 9.36], [11.65, -1.42, 9.41], [2.47, -6.55, 9.26], [1.7, -4.03, 9.37], [0.74, -1.44, 9.31], [5.4, -6.54, 9.36], [4.39, -3.93, 9.33], [3.44, -1.43, 9.38], [8.04, -6.59, 9.31], [7.12, -3.91, 9.33], [6.19, -1.42, 9.41], [9.82, -7.74, 11.71], [9.08, -5.24, 11.3], [7.98, -2.56, 11.59], [12.59, -7.91, 11.56], [11.65, -5.42, 11.71], [10.72, -2.71, 11.67], [1.42, -7.82, 11.57], [0.67, -5.33, 11.54], [0.1, -2.76, 11.5], [2.7, -2.45, 11.6], [7.24, -7.82, 11.66], [6.75, -5.19, 11.78], [4.66, -4.32, 11.89], [3.8, -6.55, 11.3]]}, "notes_on_the_results": {"doubts": ["For Ar in place of Mo, with one Mo vacancy, at the interface: its highest hop along [-111] moves 2 atoms at once, by 7.7 Å in all, in a cell only 7.7 Å wide, so its barrier may depend on that width.", "For Ar in place of Mo, with one Mo vacancy, at the interface: its highest hop along [1-12] moves 2 atoms at once, by 7.7 Å in all, in a cell only 7.7 Å wide, so its barrier may depend on that width.", "For Ar as an interstitial, or on a site beside an interstitial Mo atom, at the interface: the host can rebuild around it into a structure that is 0.73 eV lower in r²SCAN, at the relaxations' settings. That was set aside, so its forms here are only metastable, and a route through rebuilt ones might have a lower top.", "For Ar as an interstitial, or on a site beside an interstitial Mo atom, at the interface: it probably lies lower just beyond the searched zone, so it may not stay at the interface.", "For Ar as an interstitial, or on a site beside an interstitial Mo atom, at the interface: its highest hop along [-111] moves 3 atoms at once, by 8.0 Å in all, in a cell only 7.7 Å wide, so its barrier may depend on that width.", "For Ar as an interstitial, or on a site beside an interstitial Mo atom, at the interface: its highest hop along [1-12] moves 3 atoms at once, by 8.0 Å in all, in a cell only 7.7 Å wide, so its barrier may depend on that width."]}, "run_times": ["search for forms and paths on the learned potential PET-MAD, 33 runs (127 to 203 atoms): 1 to 5,673 s each on 8 vCPUs (AMD EPYC 9755).", "search for forms and paths on the learned potential PET-MAD, 2 runs (201 to 203 atoms): 6,811 to 8,894 s each on 16 vCPUs (AMD EPYC, Intel Xeon 6975P-C).", "force constants on the learned potential PET-MAD, from which DFT's optimiser starts, 17 runs (201 to 203 atoms): 80 to 706 s each on 8 vCPUs (AMD EPYC 9755).", "r²SCAN relaxations of forms, paths and saddles in the DFT code, 25 runs (201 to 203 atoms): 23 to 395 s each on one H100.", "r²SCAN single point, with a search for lower electronic states, in the DFT code, 16 runs (127 to 203 atoms): 34 to 59 s each on one H100.", "PBEsol stresses of the perfect crystal, for its lattice, in the DFT code (1 atoms): 5 s on 16 vCPUs (AMD EPYC).", "PBEsol single point, with a search for lower electronic states, in the DFT code, 11 runs (127 to 203 atoms): 25 to 40 s each on one H100.", "RPBE stresses of the perfect crystal, for its lattice, in the DFT code (1 atoms): 4 s on 16 vCPUs (AMD EPYC).", "RPBE single point, with a search for lower electronic states, in the DFT code, 11 runs (127 to 203 atoms): 18 to 40 s each on one H100.", "r²SCAN single point, with a search for lower electronic states, in the DFT code (202 atoms): 45 s on one H200.", "PBEsol single point, with a search for lower electronic states, in the DFT code (202 atoms): 24 s on one H200.", "RPBE single point, with a search for lower electronic states, in the DFT code (202 atoms): 27 s on one H200.", "r²SCAN relaxations of forms, paths and saddles in the DFT code, 17 runs (127 to 129 atoms): 315 to 2,429 s each on 8 vCPUs (AMD EPYC 9755).", "r²SCAN relaxations of forms, paths and saddles in the DFT code, in which at least one calculation stopped for want of memory: 421 s on 8 vCPUs (AMD EPYC 9755).", "r²SCAN relaxations of forms, paths and saddles in the DFT code (129 atoms): 2,048 s on 16 vCPUs (AMD EPYC 9755).", "r²SCAN single point, with a search for lower electronic states, in the DFT code (128 atoms): 387 s on 16 vCPUs (AMD EPYC).", "PBEsol single point, with a search for lower electronic states, in the DFT code (128 atoms): 217 s on 16 vCPUs (AMD EPYC).", "RPBE single point, with a search for lower electronic states, in the DFT code (128 atoms): 160 s on 16 vCPUs (AMD EPYC)."]}